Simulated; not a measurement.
{"formula": "K2NiAs2", "space_group": "Cmcm", "property": "Seebeck coefficient against doping and temperature", "of": {"carriers": "holes"}, "method": {"name": "Boltzmann equation at a constant relaxation time, on r²SCAN's bands with spin–orbit coupling and without rVV10", "program": "The DFT code and BoltzTraP2 26.3.1", "known_error": "In our tests on 18 doped crystals with gaps under 1 eV in r²SCAN, it missed 76 measured coefficients by 24 μV/K in the median, and nine in ten by under 100."}, "notes": ["BoltzTraP2 interpolated the bands from 637 k-points that symmetry leaves distinct, and misses further points near the edges by about 1 meV.", "The undoped values hang on the gap, and the coefficient above all on the assumption that electrons and holes have the same relaxation time.", "Each mass is that of one parabolic band with as many holes and the same conductivity or Seebeck coefficient. Those are of the holes alone, and count the undoped crystal's own among them.", "While one sign of carrier conducts, the coefficient depends on how the relaxation time changes with energy, and not on its length. The second set of values has scattering in proportion to the density of states, which in doped crystals missed measurements by more, nearly always falling short, and sometimes had the wrong sign.", "The highest power factor is sought among the dopings of 10¹⁷ to 10²¹ per cm³ that give the coefficient the carriers' own sign, and leave the Fermi level within 0.5 eV of the gap.", "Doping only moves the Fermi level in the static crystal's bands, which is crude at 10²¹ per cm³. Phonon drag and polarons are left out, and whether the crystal can be so doped or so heated isn't calculated."], "caution": "Some of these results are doubtful; see the notes after them.", "structure": {"cell": {"a": 6.54, "b": 13.788, "c": 5.689}, "sites": [["K", "4c", 0, 0.2073, 0.25], ["K", "4c", 0, 0.5914, 0.25], ["Ni", "4a", 0, 0, 0], ["As", "8g", 0.185, 0.8978, 0.25]], "relaxed_in": "r²SCAN+rVV10", "starting_structure": "a measured one from the Crystallography Open Database"}, "values": {"net_doping_per_cm3": [1e+18, 1e+19, 1e+20, 1e+21], "seebeck_coefficient_microvolt_per_K": {"300 K": [529, 490, 292, 77], "600 K": [-202, -88, 278, 108], "900 K": [-152, -137, 30, 120]}, "seebeck_coefficient_with_scattering_by_density_of_states_microvolt_per_K": {"300 K": [15, 511, 325, 105], "600 K": [-273, -239, 225, 132], "900 K": [-154, -148, -35, 134]}, "seebeck_coefficient_by_axis_microvolt_per_K": {"a": {"300 K": [-809, -147, 293, 119], "600 K": [-426, -457, -565, 96], "900 K": [-350, -356, -408, -306]}, "b": {"300 K": [514, 458, 262, 83], "600 K": [-380, -295, 244, 142], "900 K": [-351, -343, -200, 179]}, "c": {"300 K": [668, 492, 292, 76], "600 K": [259, 335, 314, 108], "900 K": [214, 224, 265, 124]}}, "conductivity_over_relaxation_time_1e18_per_ohm_m_s": {"300 K": [0.021, 0.19, 1.9, 18], "600 K": [0.89, 0.78, 1.8, 16], "900 K": [3.7, 3.6, 3.4, 15]}, "conductivity_over_relaxation_time_by_axis_1e18_per_ohm_m_s": {"a": {"300 K": [0.006, 0.0014, 0.0083, 0.09], "600 K": [1.8, 1.2, 0.22, 0.13], "900 K": [7.1, 6.7, 3.5, 0.43]}, "b": {"300 K": [0.00033, 0.0029, 0.028, 0.21], "600 K": [0.022, 0.017, 0.027, 0.24], "900 K": [0.14, 0.13, 0.093, 0.28]}, "c": {"300 K": [0.058, 0.56, 5.5, 53], "600 K": [0.87, 1.1, 5.3, 48], "900 K": [4.0, 4.1, 6.7, 44]}}, "undoped_seebeck_coefficient_microvolt_per_K": {"300 K": -399, "600 K": -212, "900 K": -153}, "undoped_seebeck_coefficient_with_scattering_by_density_of_states_microvolt_per_K": {"300 K": -593, "600 K": -274, "900 K": -155}, "undoped_seebeck_coefficient_by_axis_microvolt_per_K": {"a": {"300 K": -672, "600 K": -423, "900 K": -350}, "b": {"300 K": -410, "600 K": -387, "900 K": -351}, "c": {"300 K": 310, "600 K": 248, "900 K": 213}}, "undoped_conductivity_over_relaxation_time_1e18_per_ohm_m_s": {"300 K": 0.017, "600 K": 0.91, "900 K": 3.8}, "undoped_conductivity_over_relaxation_time_by_axis_1e18_per_ohm_m_s": {"a": {"300 K": 0.037, "600 K": 1.9, "900 K": 7.2}, "b": {"300 K": 0.00024, "600 K": 0.022, "900 K": 0.14}, "c": {"300 K": 0.014, "600 K": 0.86, "900 K": 3.9}}, "undoped_carriers_of_each_sign_per_cm3": {"300 K": 1.6e+17, "600 K": 1.2e+19, "900 K": 6.4e+19}, "fermi_level_below_the_valence_band_top_eV": {"300 K": [-0.16, -0.1, -0.04, 0.06], "600 K": [-0.22, -0.2, -0.11, 0.05], "900 K": [-0.22, -0.22, -0.16, 0.04]}, "conductivity_mass_in_electron_masses": {"300 K": [1.5, 1.5, 1.5, 1.6], "600 K": [1.6, 1.6, 1.6, 1.7], "900 K": [1.8, 1.8, 1.8, 1.9]}, "seebeck_mass_in_electron_masses": {"300 K": [4.6, 4.6, 4.4, 2.6], "600 K": [2.8, 2.8, 2.8, 2.0], "900 K": [2.1, 2.1, 2.1, 1.6]}, "highest_power_factor_over_relaxation_time_1e10_W_per_m_K2_s": {"300 K": 21, "600 K": 26, "900 K": 24}, "doping_at_that_power_factor_per_cm3": {"300 K": 3e+20, "600 K": 4e+20, "900 K": 7e+20}, "seebeck_coefficient_at_that_power_factor_microvolt_per_K": {"300 K": 188, "600 K": 184, "900 K": 149}, "gap_of_these_bands_eV": 0.35}, "ground_state": {"method": "r²SCAN+rVV10", "program": "dft", "energy_above_hull_meV_per_atom": 0, "magnetic_order": "none"}, "notes_on_the_results": {"notes": ["The undoped crystal's own electrons and holes change the coefficient by 10 μV/K or more up to 10¹⁸ per cm³ at 300 K, up to 10²⁰ at 600 K and up to 10²⁰ at 900 K, and the second set's often at heavier doping and lower temperature too. Those values, of which some even have their sign reversed, hang on the gap, and on giving electrons and holes the same relaxation time. r²SCAN usually makes a gap too narrow. HSE06 gives these bands a gap of 1.41 eV.", "The bands have a gap of 0.35 eV, against a gap of 0.35 eV without spin–orbit coupling.", "Within 0.3 eV of their top, the valence bands have maxima at the zone-boundary point k = (0, 1, 0) (one valley). Here k is in the reciprocal axes of the conventional cell. Valleys with a barrier of under 15 meV between them count as one.", "The values without an axis are for grains of all orientations side by side. It can conduct under 5% as well along a and along b as it does at best, so the coefficient there is of little use, and a few carriers of the other sign can set it.", "The remaining notes are on the crystal's structure and ground state.", "In r²SCAN+rVV10, a gap as narrow as this crystal's is often half the real one, or less."]}, "run_times": {"this_property": ["r²SCAN single point, 2 runs (10 atoms): 5 s (32 k-points) and 11 s (160 k-points) on 4 vCPUs (AMD EPYC).", "r²SCAN single point with band energies (10 atoms, 96 k-points, bands at 95 k-points): 9 s on 16 vCPUs (AMD EPYC).", "r²SCAN single point with band energies (10 atoms, 96 k-points, bands at 12 k-points): 9 s on 4 vCPUs (AMD EPYC).", "r²SCAN+SOC single point with band energies, 4 runs (10 atoms, 96 k-points): from 14 s (bands at 36 k-points) to 2.0 min (bands at 236 k-points) on 16 vCPUs, summing to 3.9 min.", "BoltzTraP2, band interpolation and Boltzmann transport (10 atoms, 10 bands, 637 irreducible k-points): 24 s on 4 vCPUs (AMD EPYC).", "BoltzTraP2, band interpolation and search for valleys (10 atoms, 10 bands, 637 irreducible k-points): 19 s on 4 vCPUs (AMD EPYC).", "Together these used 69 vCPU-minutes."]}}